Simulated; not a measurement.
{"formula": "BaAgF6", "space_group": "P-1", "property": "magnetocrystalline anisotropy and orbital moments", "method": {"name": "r²SCAN with spin–orbit coupling, by second variation with a local stand-in for r²SCAN's exchange–correlation kernel in the spins' response", "program": "dft", "known_error": "Our tests hardly cover such a crystal, and so don't give its error."}, "notes": ["These values belong to the calculated collinear order, which may well not be the real one, and another order would have others.", "Orbital moments are means over a site's atoms, within atomic spheres, in second variation, and positive where parallel to the atom's spin.", "With 4d and 5d ions we have set three insulators against measurements, whose sizes are uncertain by a factor of two or three. For SrRu₂O₆ and NaOsO₃ r²SCAN gave the measured easy axis, but a smaller size, by up to about five times, or fifteen with canting left out. For (NH₄)₂ReF₆, with rubidium standing in for its ammonium, it gave about twice the size that a powder's susceptibility suggests, and the other sign.", "The finest k-mesh has 576 points, with 131 empty bands and a smearing of 0.05 eV.", "The anisotropy is for 0 K, and includes the dipolar energy. We haven't tested the orbital moments against measurements.", "An element's sites are numbered as they come in the structure.", "The remaining notes are on the crystal's structure and ground state.", "r²SCAN can choose the wrong magnetic order, or give one to a crystal that really has none."], "caution": "Some of these results are doubtful; see the notes after them.", "values": {"anisotropy_constant_MJ_per_m3": 0.24, "anisotropy_energy_meV_per_magnetic_atom": 0.18, "easy_axis": "[−0.21 1 0.71]", "hard_axis": "[−0.24 −0.74 1]", "direction_is_clear_of_the_known_error": null, "orbital_moments_μB": {"spins along [−0.21 1 0.71]": {"Ag": 0.004, "F3": 0.0}, "spins along [1 0.20 0.37]": {"Ag": 0.064, "F3": -0.004}}}, "structure": {"cell": {"a": 4.713, "b": 5.075, "c": 4.982, "alpha": 96.56, "beta": 98.29, "gamma": 98.62}, "sites": [["Ag", "1d", 0.5, 0, 0], ["Ba", "1g", 0, 0.5, 0.5], ["F", "2i", 0.1587, 0.7696, 0.0613], ["F", "2i", 0.269, 0.0593, 0.6672], ["F", "2i", 0.433, 0.3439, 0.2427]], "relaxed_in": "r²SCAN", "starting_structure": "a calculated one from the Alexandria database"}, "ground_state": {"method": "r²SCAN", "program": "dft", "energy_above_hull_meV_per_atom": 0, "magnetic_order": "antiferromagnetic"}, "notes_on_the_results": {"notes": ["In the calculated order, spins are parallel out to 4.71 Å, and opposed in all of the Ag–Ag pairs at 4.98 Å and in none at 5.07 Å. The real crystal's pattern can be another.", "These values may be far off, even in sign, since it is an insulator whose Ag has 4 of one spin's d orbitals, and 3 of the other's, over 80% full.", "Spin–orbit coupling is added to the collinear state by second variation. In r²SCAN the spin moments within atomic spheres are Ag ±0.38, F1 ±0.03, F2 ±0.03, F3 ±0.22 μB. Without spin–orbit coupling, and on a rough k-mesh, the gap is about 0.7 eV.", "The easiest direction comes out as [−0.21 1 0.71]. Spins along [1 0.20 0.37] cost 0.176 meV per magnetic atom more, and along [−0.24 −0.74 1], the hardest, 0.224. The barrier between the first two is K = 0.244 MJ/m³, to within about 0.001 from the k-points and their smearing. In our tests on insulators semilocal functionals have missed by as much as this K, so which direction is easiest is in some doubt.", "In meV per magnetic atom, the energy along [1 0.20 0.37] less that along [−0.21 1 0.71] is made of +0.174 from spin–orbit coupling in second variation and +0.002 from the dipolar fields of every atom's moment, an anion's too (without a sample's shape). Half the change in each element's spin–orbit energy is Ag +0.202, Ba −0.001, F −0.014. That splits what two elements cause together equally between them, and would add up to the first part if second order were exact.", "The remaining notes are on the crystal's structure and ground state.", "Without a U, the gap in r²SCAN of a compound with moments on an open d shell can be several times too narrow."]}, "run_times": {"this_property": ["r²SCAN single point with force-theorem magnetic anisotropy, 2 runs (16 atoms, 72 k-points, spin-polarised): 42 s and 4.1 min (576-point k-mesh for the non-self-consistent bands) on 16 vCPUs.", "pymatgen, Ewald sums of magnetic dipoles: 1 s on 4 vCPUs (AMD EPYC).", "Together these used 77 vCPU-minutes."]}}